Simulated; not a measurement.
{"material": "amorphous Y₅₀Zr₅₀ oxide", "nominal_atomic_percent": {"O": 63.64, "Y": 18.18, "Zr": 18.18}, "how_its_cells_were_made": "The learned potential PET-MAD-S 1.6 cooled 6 melts of about 99 atoms (starting temperature 3700 to 4300 K) at 92 to 280 K/ps, with its pressure corrected to DFT's, to 45% of their starting temperature, and then to 300 K in a few ps. VASP, in r²SCAN+rVV10 without spin, then relaxed each glass's atoms and volume at 0 K. Springs kept the hot anions from pairing. So fast a quench leaves more disorder than a real glass has, and the composition may really crystallise or unmix.", "cell": "Number 6 of 6. One cell's values scatter about the glass's.", "atoms_in_the_cell": {"O": 63, "Y": 18, "Zr": 18}, "structure": {"method": "A learned potential's quench, last relaxed in r²SCAN+rVV10 by our DFT code.", "cubic_cell_side_angstrom": 11.138, "positions_angstrom": {"O": [[7.24, 10.56, 1.0], [6.01, 7.95, 0.91], [3.81, 6.14, 10.18], [9.75, 3.4, 0.72], [5.53, 3.1, 4.82], [4.36, 9.24, 9.66], [1.62, 7.11, 4.85], [7.3, 8.04, 3.28], [10.03, 6.23, 7.79], [7.81, 6.25, 5.75], [5.56, 2.86, 1.43], [7.6, 5.16, 0.91], [5.99, 1.03, 9.66], [9.35, 6.98, 11.04], [9.02, 8.66, 7.08], [2.42, 4.05, 7.94], [4.91, 3.52, 7.63], [6.51, 9.29, 5.97], [6.1, 0.31, 4.28], [3.42, 5.12, 5.37], [1.76, 2.91, 4.52], [7.91, 1.98, 2.32], [4.12, 0.33, 0.5], [2.71, 3.99, 0.1], [1.81, 9.3, 0.31], [3.42, 2.14, 9.87], [3.77, 1.81, 2.79], [7.29, 10.09, 8.55], [9.95, 8.17, 4.62], [0.1, 8.5, 8.87], [1.42, 10.14, 3.34], [5.84, 4.01, 10.03], [1.4, 1.57, 1.55], [4.91, 5.58, 1.53], [4.54, 7.87, 4.56], [1.79, 6.81, 7.62], [3.27, 0.3, 5.01], [8.1, 2.52, 9.91], [4.8, 9.79, 2.8], [3.31, 7.59, 2.01], [2.97, 4.46, 2.74], [9.09, 3.37, 5.06], [7.47, 4.14, 7.38], [10.18, 9.44, 2.24], [2.09, 10.62, 9.09], [10.14, 0.8, 11.08], [3.69, 9.11, 6.67], [5.85, 5.55, 3.87], [1.33, 6.74, 0.07], [9.82, 0.42, 8.47], [0.36, 9.92, 5.99], [0.84, 5.86, 2.42], [11.02, 1.09, 3.88], [0.17, 4.49, 9.83], [4.89, 6.63, 7.27], [7.42, 1.37, 7.01], [7.19, 7.29, 9.14], [10.33, 3.45, 7.62], [9.19, 9.42, 10.42], [0.22, 4.86, 5.78], [8.9, 10.98, 5.09], [4.16, 0.75, 7.49], [1.48, 1.64, 6.87]], "Y": [[5.85, 0.62, 2.16], [10.65, 5.43, 0.55], [4.12, 9.29, 0.78], [5.76, 8.59, 8.01], [7.98, 0.12, 10.26], [0.16, 10.29, 10.19], [6.12, 6.17, 10.74], [3.4, 2.55, 6.28], [10.24, 2.52, 9.64], [11.13, 7.85, 6.53], [5.81, 5.05, 6.08], [2.23, 7.95, 9.56], [7.48, 1.85, 4.84], [11.08, 2.47, 5.7], [2.14, 10.76, 6.92], [1.11, 8.28, 2.11], [8.28, 8.66, 1.28], [10.13, 1.63, 1.88]], "Zr": [[2.02, 0.98, 3.52], [8.56, 10.74, 7.16], [9.08, 4.8, 6.48], [2.85, 5.76, 1.08], [4.83, 10.0, 4.84], [3.81, 4.14, 9.41], [10.58, 10.14, 4.17], [7.48, 3.32, 0.64], [6.54, 2.58, 8.45], [0.67, 4.98, 7.98], [5.41, 7.24, 2.81], [8.01, 8.11, 5.16], [4.08, 0.27, 9.39], [3.16, 2.14, 0.84], [1.65, 5.13, 4.25], [4.89, 3.96, 3.04], [3.32, 7.16, 6.06], [9.16, 7.81, 9.18]]}}, "density": {"method": "The volume that VASP's r²SCAN+rVV10 gave after the learned potential's quench.", "known_error": "It was 4% from the measured density (root mean square) in 45 oxide glasses and dense films.", "g_per_cm3": 5.11}, "thermal_conductivity": {"method": "Calculated by the harmonic theory of Allen and Feldman, in r²SCAN+rVV10 without spin, by our plane-wave PAW DFT code. That relaxed the cell's atoms again at its volume, to 0.003 eV/Å, and found its force constants by perturbation theory, at 500 eV and Γ. They were interpolated to 4×4×4 wavevectors, with the long-ranged forces of the Born charges. A mode's diffusivity sums its couplings to the others by the heat flux, and we gave that sum's delta function a Gaussian's standard deviation of 1.1 meV, which is four spacings of the lower half of the modes. The modes have Bose–Einstein statistics, and the structure is frozen at every temperature. Anharmonicity, the long free paths of sound waves, any electrons' heat and a film's interfaces are left out.", "known_error": "It usually reads low, and it failed its check on films. For about 55 bulk oxide glasses at room temperature, it gave a median 0.8 of the measured value, and 0.65 to 1.1 for eight in ten. About a quarter of those were measured as diffusivities, which we multiplied by our own heat capacities. For 19 oxide and nitride films the median was 0.8 too, but that range was 0.5 to 1.6, and it predicted the changes between one laboratory's films no better than assuming none. In–Zn and In–Ga–Zn oxides read 0.45 to 0.75, and no oxide of Hf or Zr could be checked. Other temperatures are nearly unchecked, and the cold values can be much lower still, as Si₃N₄'s was at 100 K.", "at_300_k_w_per_m_k": 0.924, "along_x_y_and_z_at_300_k_w_per_m_k": [0.892, 0.94, 0.941], "by_temperature_w_per_m_k": {"100 K": 0.475, "150 K": 0.659, "200 K": 0.783, "250 K": 0.867, "300 K": 0.924, "400 K": 0.993, "500 K": 1.03, "600 K": 1.05}}, "dielectric_response": {"method": "Perturbation theory in r²SCAN+rVV10 by our DFT code, on a shifted 2×2×2 mesh, with the ions' part from the harmonic modes at Γ. One soft mode can dominate that part in a cell.", "known_error": "These weren't themselves checked against measurements. In 356 oxide cells both constants were a median 2% above those of a method in VASP, whose static constant erred by about 25% against measured oxides. That one was 1.6 to 1.8 times too high for five of nine films with much La or Zr, and only 0.4 to 0.6 of the four highest measured constants, those of Nb₂O₅, SrTa₂O₆, LaLuO₃ and a bismuth borate.", "electronic_dielectric_constant": 4.13, "static_dielectric_constant": 19.5, "mean_born_charges_e": {"O": -2.49, "Y": 3.84, "Zr": 4.88}}, "notes_on_the_results": {"remarks": ["2 of the 6 melts showed Bragg peaks at first, and ended amorphous only when cooled again, faster."]}, "run_times": ["r²SCAN+rVV10 relaxation, perturbation theory with a field and Allen–Feldman sums in our DFT code (99 atoms): 552 s on 16 vCPUs (AMD EPYC)."]}